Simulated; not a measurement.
{"formula": "KFe(NO3)(PO4)", "space_group": "P-1", "property": "Bader charges", "method": {"name": "r²SCAN+U (U = 2.5 eV on Fe), with Bader's analysis of the density", "program": "our DFT code", "known_error": "In our tests on over 100 crystals, our DFT code's and VASP's mean charges of an element differed by 0.01 e in the median, and by about 0.3 e at most, in perchlorates, where our DFT code's match a calculation with all the electrons."}, "notes": ["Sites are numbered by element in the order of the structure's list, and are given only where an element's atoms differ by 0.05 e or more.", "A Bader charge is not an oxidation state: in a salt it's usually smaller, and in an alloy it also counts how the atoms share the space.", "Our own script averages the atoms' charges, and gives any maximum of the density on a bond between two like atoms of a non-metal or metalloid to those atoms.", "The remaining notes are on the crystal's structure and ground state.", "In our tests on oxides, the gap in r²SCAN with a U missed measured ones by 0.5 eV on average, and was about as often too wide as too narrow.", "r²SCAN+U can choose the wrong magnetic order, or give one to a crystal that really has none."], "structure": {"cell": {"a": 5.078, "b": 6.217, "c": 9.527, "alpha": 86.36, "beta": 80.12, "gamma": 88.79}, "sites": [["K", "2i", 0.1065, 0.3128, 0.3043], ["Fe", "2i", 0.2488, 0.2481, 0.8661], ["P", "2i", 0.3131, 0.742, 0.9326], ["N", "2i", 0.4485, 0.247, 0.5921], ["O", "2i", 0.1246, 0.6857, 0.0739], ["O", "2i", 0.1995, 0.2751, 0.6337], ["O", "2i", 0.2081, 0.9395, 0.8532], ["O", "2i", 0.3318, 0.5576, 0.8311], ["O", "2i", 0.4041, 0.2172, 0.0372], ["O", "2i", 0.4097, 0.7821, 0.3115], ["O", "2i", 0.4552, 0.7513, 0.5352]], "relaxed_in": "r²SCAN+U (U = 2.5 eV on Fe)", "starting_structure": "a calculated one from the Open Quantum Materials Database"}, "values": {"mean_charges_e": {"K": 0.91, "Fe": 2.01, "P": 3.88, "N": 0.88, "O": -1.1}, "charges_of_unlike_sites_e": {"O1": -1.49, "O2": -0.6, "O3": -1.5, "O4": -1.51, "O5": -1.49, "O6": -0.57, "O7": -0.52}, "mean_basin_volumes_Å3": {"K": 21.0, "Fe": 7.9, "P": 2.8, "N": 5.6, "O": 15.4}}, "ground_state": {"method": "r²SCAN+U", "program": "our DFT code", "energy_above_hull_meV_per_atom": 0, "magnetic_order": "antiferromagnetic"}, "run_times": {"this_property": ["Our DFT code, r²SCAN+U single point with Bader charges (44 atoms, 72 k-points, spin-polarised): 79 s on 16 vCPUs (Intel Xeon)."]}}